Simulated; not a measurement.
{"formula": "Na3IBr2", "space_group": "Immm", "property": "effective masses", "method": {"name": "r²SCAN+rVV10 without spin–orbit coupling or phonons, as the bare bands' conductivity masses, averaged over each edge's carriers at 300 K", "program": "The DFT code and BoltzTraP2 26.3.1", "known_error": "In our tests against HSE06 with spin–orbit coupling, r²SCAN's mean masses were 8% off for the electrons of 12 semiconductors and 13% off for the holes of nine, which were mostly too light."}, "notes": ["A carrier's mass is the harmonic mean over directions.", "The distance to the next band is the least at one k-point, among the states within 0.1 eV of the edge.", "Spin–orbit coupling on its heavy atoms can change the masses markedly.", "Values are capped at 50 mₑ. A heavier mass is only rough, and the interpolation's noise can make it far too light.", "Coordinates of k are in the reciprocal axes of the conventional cell.", "The remaining notes are on the crystal's structure and ground state.", "The gap of a halide in r²SCAN+rVV10 is typically 25 to 35% too narrow, by our tests.", "With spin–orbit coupling a gap in r²SCAN+rVV10 is usually too narrow, so it needn't be nearer the real one than the gap without."], "caution": "Some of these results are doubtful; see the notes after them.", "values": {"electron_mass_mₑ": 0.32, "electron_masses_by_direction_mₑ": {"along b": 0.31, "along c": 0.31, "along a": 0.32}, "electron_density_of_states_mass_mₑ": 0.31, "effective_density_of_conduction_states_at_300_K_per_cm3": 4.4e+18, "conduction_bottom_at": "Γ", "distance_to_the_next_conduction_band_eV": 2.17, "hole_mass_mₑ": 1.3, "hole_masses_by_direction_mₑ": {"along a": 0.45, "along b": 6.9, "along c": "over 50"}, "hole_density_of_states_mass_mₑ": 4.0, "effective_density_of_valence_states_at_300_K_per_cm3": 2e+20, "valence_top_at": "zone-boundary point k = (0, 0, 1)", "distance_to_the_next_valence_band_eV": 0.29}, "structure": {"cell": {"a": 4.29, "b": 6.098, "c": 12.873}, "sites": [["Na", "2a", 0, 0, 0], ["Na", "4i", 0, 0, 0.3204], ["I", "2d", 0.5, 0, 0.5], ["Br", "4j", 0.5, 0, 0.1656]], "relaxed_in": "r²SCAN+rVV10", "starting_structure": "a calculated one from the Alexandria database"}, "ground_state": {"method": "r²SCAN+rVV10", "program": "dft", "energy_above_hull_meV_per_atom": 13, "magnetic_order": "none"}, "notes_on_the_results": {"notes": ["Holes, whose edge lies at the zone-boundary point k = (0, 0, 1): 0.45 mₑ along a, 6.93 along b and 110 along c, with a harmonic mean of 1.25. Their density-of-states mass, with all bands and valleys, is 3.96 mₑ. At the edge's own wavevector, the next band lies 0.62 eV lower. Among the states within 0.1 eV of the edge, that vertical distance falls to about 0.29 eV.", "With spin–orbit coupling the valence top is at Γ, so the holes' masses may differ from these."]}, "run_times": {"this_property": ["r²SCAN+rVV10 single point with band energies, 2 runs (6 atoms, 72 k-points): 9 s (bands at 65 k-points) and 9 s (bands at 59 k-points) on 4 vCPUs (Intel Xeon).", "r²SCAN+rVV10 single point with band energies, 4 runs (6 atoms, 72 k-points): from 6 s to 11 s (both of those: bands at 320 k-points) on 16 vCPUs (Intel Xeon), summing to 32 s.", "BoltzTraP2, band interpolation and Boltzmann transport (6 atoms, 4 bands, 501 irreducible k-points): 21 s on 4 vCPUs (AMD EPYC).", "Together these used 11 vCPU-minutes."]}}